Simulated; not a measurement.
{"formula": "PtO2", "space_group": "P6_3mc", "property": "second-order optical susceptibility", "method": {"name": "r²SCAN perturbation theory to third order, for the electrons at low frequency with the ions held, on the structure from r²SCAN+rVV10", "program": "The DFT code, with our own scripts for the figures over directions", "known_error": "In our tests on 17 crystals with gaps over 1.5 eV in r²SCAN, a main entry was typically 15% from the one measured with infrared light and at worst 3 times it, in NaNO₂, and small entries were far rougher."}, "notes": ["The response has local fields but no excitons, and keeps r²SCAN's own gap, which is about 1.7 eV on its k-mesh, though a mesh can miss the band edges.", "d is half of χ⁽²⁾, in Voigt's notation with x along a and z along c. Symmetry, and Kleinman's at low frequency, gives the entries that aren't listed, and all change sign in the inverted crystal.", "A powder's d is Kurtz and Perry's root mean square over orientations, which ignores phase matching. The largest d is a size, without its sign.", "The values leave out spin–orbit coupling.", "The remaining notes are on the crystal's structure and ground state.", "In our tests on compounds of Rh, Ir, Pd, Pt or Au with oxygen or a halogen, the gap in r²SCAN+rVV10 was typically 30 to 50% narrower than HSE06's, which may itself be too wide."], "structure": {"cell": {"a": 3.118, "c": 8.246}, "sites": [["Pt", "2b", "1/3", "2/3", 0], ["O", "2a", 0, 0, 0.1133], ["O", "2b", "1/3", "2/3", 0.387]], "relaxed_in": "r²SCAN+rVV10", "starting_structure": "a calculated one from the Materials Project"}, "values": {"powder_d_pm_per_V": 5.53, "largest_d_with_pump_and_harmonic_polarised_alike_pm_per_V": 6.58, "light_polarised_for_that_d": "at θ = 50° from z, at any φ", "d_pm_per_V": {"d31": -5.1, "d33": -3.06}, "refractive_indices_for_light_polarised": {"across c": 3.1, "along c": 1.892}, "miller_ratio_pm_per_V": 0.019}, "ground_state": {"method": "r²SCAN+rVV10", "program": "dft", "energy_above_hull_meV_per_atom": 73, "magnetic_order": "none"}, "notes_on_the_results": {"notes": ["Miller's ratio is the powder's d over the cube of the mean linear susceptibility. The run bounds its own numerical error at 0.03 pm/V in an entry of d.", "The remaining notes are on the crystal's structure and ground state.", "The crystal lies 73 meV per atom above another structure of this formula, a measured one (COD 1530633) in space group Pnnm."]}, "run_times": {"this_property": ["r²SCAN DFPT Raman tensors and χ⁽²⁾ with their ground state (6 atoms, 192 k-points, further k-points of its own for the field's response): 27 s on 16 vCPUs (Intel Xeon)."]}}